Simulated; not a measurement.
{"formula": "BaS3", "space_group": "P-42_1m", "property": "Bader charges", "method": {"name": "r²SCAN+rVV10, with Bader's analysis of the density", "program": "our DFT code", "known_error": "In our tests on over 100 crystals, our DFT code's and VASP's mean charges of an element differed by 0.01 e in the median, and by about 0.3 e at most, in perchlorates, where our DFT code's match a calculation with all the electrons."}, "notes": ["Sites are numbered by element in the order of the structure's list, and are given only where an element's atoms differ by 0.05 e or more.", "A Bader charge is not an oxidation state: in a salt it's usually smaller, and in an alloy it also counts how the atoms share the space.", "Our own script averages the atoms' charges, and gives any maximum of the density on a bond between two like atoms of a non-metal or metalloid to those atoms.", "The remaining notes are on the crystal's structure and ground state.", "The gap in r²SCAN+rVV10 is typically 20 to 30% too narrow, by our tests."], "caution": "The crystal's structure or ground state is in some doubt; see the notes after the results.", "values": {"mean_charges_e": {"Ba": 1.48, "S": -0.49}, "charges_of_unlike_sites_e": {"S1": -0.19, "S2": -0.65}, "mean_basin_volumes_Å3": {"Ba": 25.2, "S": 24.3}}, "structure": {"cell": {"a": 6.874, "c": 4.16}, "sites": [["Ba", "2a", 0, 0, 0], ["S", "2c", 0, 0.5, 0.207], ["S", "4e", 0.1798, 0.6798, 0.4774]], "relaxed_in": "r²SCAN+rVV10", "starting_structure": "a calculated one from the Materials Project"}, "ground_state": {"method": "r²SCAN+rVV10", "program": "our DFT code", "energy_above_hull_meV_per_atom": 0, "magnetic_order": "none"}, "notes_on_the_results": {"notes": ["The remaining notes are on the crystal's structure and ground state.", "Learned potentials relaxed some other structures of this formula and put them higher, and DFT didn't calculate them, so one may still be lower."]}, "run_times": {"this_property": ["Our DFT code, r²SCAN+rVV10 single point with Bader charges (8 atoms, 192 k-points): 9 s on 4 vCPUs (AMD EPYC)."]}}